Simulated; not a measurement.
{"material": "amorphous SiO₂/largely crystalline HfO₂ with an oxide layer of 75% Dy and 25% Lu", "family": "dipole layers between amorphous silica and largely crystalline hafnia", "design": {"dopant": "Dy", "codopant": "Lu", "share": 25}, "added_cations_1e14_per_cm2": {"Dy": 5.44, "Lu": 1.81}, "method": "Learned potentials made this structure. NEP89 quenched the two films, and PET-MAD relaxed them, and then, with every mass set to 25 u, melted the middle of the stack at 5000 K, held it at 3200 K for 4.5 ps, cooled it to 1400 K in 9 ps and then to 100 K, and relaxed it. r²SCAN in our DFT code at 500 eV (PAW, Γ point, dipole correction) then relaxed it for up to 12 steps, towards 0.12 eV/Å. Atoms tagged 0 stayed where the potentials put them, and those tagged 2 moved as one body. The undoped stacks' and crystalline oxides' values were calculated beforehand in our DFT code, with the same PAW files. A threshold shift is the vacuum step of a blank, which is the same stack with a layer of HfO₂, less this stack's. The learned potential is poor for open 4f shells, so it melted Y in place of Dy, and only the DFT relaxation tells the two apart. There Dy is trivalent, with its 4f electrons held in the core, so their levels are left out of the gap.", "check_against_measurements": "This method missed its check: for six elements, differences between mean shifts were 0.32 V off, where 0.25 was allowed and predicting no change gives 0.44. That supports a large change's direction, and not its size. The other quantities are unchecked. Measured with Dy alone, in other stacks: about −0.25 V from a 1 nm cap, of which an unknown share reached the interface (Van Elshocht et al., Journal of Vacuum Science and Technology B 27, 209, 2009). No measured shift was compared for Lu.", "limits": "There is no silicon channel, gate metal or fixed charge, and the layer was put at the interface by hand. The potentials have no explicit long-range electrostatics. PET-MAD's energies favour large dipoles more than r²SCAN's do, so it probably exaggerates differences between layers. The slab's free faces can set its gap. The melt's height is fixed by an assumed volume for each oxide, which the added thickness mostly repeats.", "note": "This is one small glass. Its step scatters from glass to glass by 0.6 to 1.2 V, depending on the layer, so only the mean of many is a prediction. A state's shares are as our DFT code divides it among the atoms, and another division would give other shares.", "caution": "Some of these results are doubtful; see the notes after them.", "zero_of_the_shifts": "The blank only adds HfO₂ to HfO₂, which should shift nothing, yet its vacuum step lies 0.26 ± 0.05 V from that of the stack with no layer, for an unknown cause. So the zero of these shifts is unsure by about that much, and those from the blank were mostly more negative than the measured ones.", "threshold_shift_of_all_cells_V": {"mean": -0.38, "standard_error": 0.07, "cells": 128, "mean_from_the_stack_with_no_layer": -0.116}, "r2SCAN": {"vacuum_step_hafnia_less_silica_eV": -1.466, "slab_gap_eV": 3.944, "highest_filled_state_shares": {"O": 0.94, "Si": 0.02, "Hf": 0.0, "Dy": 0.02, "Lu": 0.01}, "lowest_empty_state_shares": {"O": 0.39, "Si": 0.0, "Hf": 0.61, "Dy": 0.0, "Lu": 0.0}, "threshold_shift_V": -0.359, "largest_force_left_eV_per_angstrom": 0.124, "dopants": {"Dy": {"effective_coordination_number": 4.81, "oxygen_bond_angstrom": 2.224, "share_of_its_oxygens_on_Si": 0.46, "share_of_its_oxygens_on_Hf": 0.54}, "Lu": {"effective_coordination_number": 4.9, "oxygen_bond_angstrom": 2.178, "share_of_its_oxygens_on_Si": 0.3, "share_of_its_oxygens_on_Hf": 0.5}}, "Si_O_Si_bridges": 42, "oxygens_on_one_Si": 12, "O_O_bonds": 0}, "structure_from_the_learned_potentials": {"cell_angstrom": [10.5, 10.5, 29.0], "elements": "O Si O O O O O O Si Si O O O Si O O O Si O O Si O O O Si Si O Si Si Si Si O O O O O O Si Si O Si O Si O O O O O Si Si O O O Si O O O Si O O Si O Si O O Si Si O O O O O Hf O O O Hf O O O O O O O O O Hf O Hf O O O O O O O Hf O O O O O Hf O Hf O O O Hf O Hf Hf Hf O O O Hf O Hf Hf O O O Hf Hf O Hf O Hf O O Hf O O O Hf O Hf Hf Hf O Hf O O Dy Dy Dy O O O Dy O Dy O O O O O O Lu Dy O O Lu", "tags": "11000011000111110101000110110001100010001001010111000100100101010110100021211122221122221212212211122111121222221212111121122122212211111212211111111111111111111111", "positions_angstrom": [[1.644, 7.955, 14.109], [0.774, 1.157, 9.223], [7.84, 9.416, 5.614], [8.157, 5.403, 7.404], [1.144, 0.239, 5.861], [3.814, 4.537, 5.602], [6.167, 8.87, 10.423], [6.532, 0.882, 9.752], [5.002, 1.686, 6.136], [2.759, 5.348, 6.564], [5.724, 2.92, 5.391], [6.076, 3.268, 13.244], [4.142, 10.226, 9.495], [3.098, 10.222, 10.774], [5.292, 8.211, 12.906], [5.734, 5.557, 14.375], [7.448, 3.324, 8.912], [9.723, 5.217, 11.313], [1.737, 1.59, 7.983], [1.659, 0.229, 10.212], [8.158, 5.497, 5.776], [0.932, 2.723, 5.663], [3.029, 6.828, 5.983], [9.171, 5.079, 9.765], [9.423, 8.188, 11.657], [9.995, 9.21, 8.666], [9.648, 8.704, 10.142], [1.399, 3.296, 11.112], [6.322, 9.556, 6.18], [4.019, 7.942, 6.598], [8.679, 4.283, 8.454], [4.942, 5.531, 10.013], [10.076, 6.745, 11.754], [1.177, 5.092, 6.463], [6.14, 9.698, 7.798], [0.122, 8.522, 5.618], [1.469, 2.604, 12.521], [4.744, 5.787, 8.46], [5.435, 4.437, 5.845], [9.903, 0.354, 8.716], [4.313, 4.208, 10.777], [5.652, 0.36, 5.52], [0.051, 3.935, 6.241], [2.874, 3.597, 10.438], [9.838, 3.474, 7.636], [1.164, 0.215, 14.308], [8.956, 8.503, 7.654], [0.438, 2.491, 10.057], [0.601, 9.224, 14.012], [6.185, 2.326, 9.089], [4.578, 7.365, 8.035], [5.369, 8.294, 5.766], [9.338, 4.465, 5.287], [6.529, 8.827, 12.045], [8.583, 6.984, 5.376], [2.973, 9.179, 6.508], [0.772, 4.755, 11.26], [1.333, 9.26, 6.465], [5.412, 1.902, 7.682], [5.32, 3.0, 10.334], [9.041, 8.372, 6.032], [7.884, 7.924, 12.088], [1.845, 1.586, 6.363], [6.94, 10.281, 12.57], [5.596, 4.886, 7.407], [4.922, 4.32, 13.755], [5.741, 9.988, 9.344], [3.397, 1.702, 5.954], [2.876, 8.724, 11.34], [3.217, 5.222, 8.147], [0.969, 8.95, 8.021], [6.674, 5.241, 5.146], [6.44, 7.641, 23.427], [1.551, 0.821, 18.47], [10.396, 5.902, 23.801], [1.454, 3.673, 18.48], [7.888, 9.216, 18.12], [9.638, 2.338, 20.071], [2.338, 9.398, 23.848], [5.143, 9.39, 23.797], [2.657, 4.143, 22.024], [10.437, 4.154, 21.837], [1.25, 9.344, 20.038], [4.041, 4.419, 18.1], [2.339, 5.893, 23.842], [7.913, 0.644, 22.036], [6.439, 0.641, 23.424], [7.585, 9.395, 23.854], [0.023, 4.196, 19.718], [10.444, 0.645, 21.84], [1.771, 5.576, 16.602], [10.389, 2.406, 23.791], [2.663, 0.643, 22.033], [9.719, 10.247, 17.897], [5.194, 7.635, 21.839], [7.915, 7.648, 22.043], [2.663, 9.399, 18.536], [1.22, 5.924, 19.804], [7.417, 3.18, 15.874], [5.186, 4.14, 21.831], [2.333, 2.397, 23.843], [1.828, 2.151, 16.047], [5.48, 0.555, 19.668], [9.191, 9.315, 20.192], [2.654, 5.96, 18.338], [10.445, 7.659, 21.848], [2.451, 9.788, 16.562], [7.909, 4.149, 22.031], [3.777, 5.892, 22.314], [7.58, 2.395, 23.842], [9.027, 5.898, 22.327], [1.189, 4.147, 23.42], [0.646, 0.414, 16.391], [5.192, 0.637, 21.836], [1.382, 7.771, 18.072], [5.142, 5.886, 23.792], [5.352, 7.637, 19.674], [6.852, 9.716, 16.598], [0.069, 7.674, 19.68], [7.878, 5.851, 18.652], [5.138, 2.393, 23.79], [6.714, 7.385, 18.081], [6.55, 9.312, 19.702], [1.195, 7.648, 23.431], [1.19, 0.647, 23.425], [3.965, 5.94, 20.174], [3.778, 9.394, 22.319], [7.585, 5.891, 23.852], [9.023, 2.398, 22.317], [9.343, 4.341, 18.042], [10.395, 9.406, 23.811], [3.773, 2.394, 22.313], [7.095, 1.16, 18.648], [6.497, 5.955, 20.126], [3.924, 7.683, 18.176], [8.057, 2.608, 17.526], [6.858, 4.03, 18.551], [6.435, 4.142, 23.419], [10.441, 0.428, 19.686], [9.031, 9.398, 22.331], [2.664, 7.646, 22.036], [5.23, 4.313, 19.71], [4.402, 2.391, 20.006], [9.219, 5.904, 20.195], [3.115, 2.392, 17.809], [3.403, 7.296, 12.698], [7.771, 4.635, 14.256], [9.81, 2.006, 16.661], [4.328, 0.378, 18.011], [4.653, 0.75, 14.563], [0.306, 7.112, 16.071], [10.234, 9.149, 15.438], [2.7, 1.762, 13.952], [4.046, 9.417, 20.175], [9.245, 7.449, 18.048], [9.675, 5.374, 15.412], [3.702, 0.728, 11.927], [3.713, 3.638, 14.528], [8.771, 4.522, 12.374], [5.615, 1.268, 12.739], [4.825, 9.793, 15.989], [4.225, 4.889, 12.279], [10.178, 9.179, 12.693], [0.413, 3.876, 16.375]]}, "structure_after_r2SCAN": {"cell_angstrom": [10.5, 10.5, 29.0], "elements": "O Si O O O O O O Si Si O O O Si O O O Si O O Si O O O Si Si O Si Si Si Si O O O O O O Si Si O Si O Si O O O O O Si Si O O O Si O O O Si O O Si O Si O O Si Si O O O O O Hf O O O Hf O O O O O O O O O Hf O Hf O O O O O O O Hf O O O O O Hf O Hf O O O Hf O Hf Hf Hf O O O Hf O Hf Hf O O O Hf Hf O Hf O Hf O O Hf O O O Hf O Hf Hf Hf O Hf O O Dy Dy Dy O O O Dy O Dy O O O O O O Lu Dy O O Lu", "tags": "11000011000111110101000110110001100010001001010111000100100101010110100021211122221122221212212211122111121222221212111121122122212211111212211111111111111111111111", "positions_angstrom": [[1.758, 7.521, 13.614], [0.794, 1.136, 9.23], [7.84, 9.416, 5.614], [8.157, 5.403, 7.404], [1.144, 0.239, 5.861], [3.814, 4.537, 5.602], [6.024, 8.866, 10.457], [6.482, 0.847, 9.785], [5.002, 1.686, 6.136], [2.759, 5.348, 6.564], [5.724, 2.92, 5.391], [6.315, 3.128, 12.998], [4.097, 10.172, 9.253], [3.14, 10.109, 10.584], [5.344, 8.155, 13.005], [6.068, 5.217, 14.432], [7.448, 3.324, 8.912], [9.844, 5.086, 11.235], [1.737, 1.59, 7.983], [1.665, 0.145, 10.176], [8.158, 5.497, 5.776], [0.932, 2.723, 5.663], [3.029, 6.828, 5.983], [9.228, 5.077, 9.721], [9.369, 8.019, 11.563], [9.995, 9.21, 8.666], [9.63, 8.599, 10.086], [1.482, 3.27, 11.171], [6.322, 9.556, 6.18], [4.019, 7.942, 6.598], [8.679, 4.283, 8.454], [4.911, 5.537, 10.03], [10.036, 6.6, 11.753], [1.177, 5.092, 6.463], [6.14, 9.698, 7.798], [0.122, 8.522, 5.618], [1.54, 2.692, 12.641], [4.744, 5.787, 8.46], [5.435, 4.437, 5.845], [9.903, 0.354, 8.716], [4.401, 4.163, 10.809], [5.652, 0.36, 5.52], [0.051, 3.935, 6.241], [2.985, 3.487, 10.522], [9.838, 3.474, 7.636], [1.558, -0.233, 13.872], [8.956, 8.503, 7.654], [0.518, 2.431, 10.142], [0.802, 8.861, 13.669], [6.206, 2.304, 9.06], [4.578, 7.365, 8.035], [5.369, 8.294, 5.766], [9.338, 4.465, 5.287], [6.555, 8.703, 12.023], [8.583, 6.984, 5.376], [2.973, 9.179, 6.508], [0.935, 4.776, 11.124], [1.333, 9.26, 6.465], [5.412, 1.902, 7.682], [5.398, 2.986, 10.316], [9.041, 8.372, 6.032], [7.814, 7.699, 11.897], [1.845, 1.586, 6.363], [7.126, 10.082, 12.573], [5.596, 4.886, 7.407], [5.192, 4.092, 13.717], [5.693, 9.954, 9.31], [3.397, 1.702, 5.954], [2.998, 8.595, 11.107], [3.217, 5.222, 8.147], [0.969, 8.95, 8.021], [6.674, 5.241, 5.146], [7.078, 7.018, 22.912], [2.136, 0.242, 17.95], [11.035, 5.279, 23.285], [2.1, 3.125, 17.96], [8.397, 8.675, 17.551], [10.263, 1.737, 19.577], [2.976, 8.775, 23.332], [5.781, 8.767, 23.282], [3.295, 3.52, 21.508], [11.076, 3.531, 21.322], [1.888, 8.745, 19.499], [4.667, 3.831, 17.562], [2.977, 5.27, 23.326], [8.551, 0.021, 21.521], [7.077, 0.018, 22.908], [8.223, 8.772, 23.338], [0.652, 3.598, 19.199], [11.082, 0.022, 21.325], [2.244, 5.069, 16.074], [11.027, 1.782, 23.276], [3.301, 0.02, 21.517], [10.205, 9.803, 17.466], [5.832, 7.012, 21.323], [8.554, 7.025, 21.527], [3.285, 8.791, 17.958], [1.826, 5.342, 19.274], [7.839, 2.576, 15.48], [5.824, 3.517, 21.316], [2.971, 1.774, 23.327], [2.301, 1.618, 15.644], [6.024, -0.071, 19.137], [9.83, 8.706, 19.709], [3.228, 5.336, 17.787], [11.084, 7.036, 21.332], [3.036, 9.213, 15.988], [8.548, 3.526, 21.515], [4.415, 5.269, 21.799], [8.218, 1.772, 23.327], [9.666, 5.275, 21.811], [1.827, 3.524, 22.905], [1.149, -0.081, 16.013], [5.83, 0.014, 21.32], [1.954, 7.204, 17.545], [5.78, 5.263, 23.277], [5.946, 7.019, 19.131], [7.323, 9.114, 16.048], [0.679, 7.094, 19.174], [8.488, 5.255, 18.145], [5.776, 1.77, 23.274], [7.309, 6.774, 17.555], [7.133, 8.702, 19.167], [1.833, 7.025, 22.915], [1.828, 0.024, 22.91], [4.568, 5.315, 19.663], [4.417, 8.771, 21.804], [8.223, 5.268, 23.336], [9.661, 1.775, 21.802], [9.947, 3.718, 17.562], [11.033, 8.783, 23.296], [4.412, 1.771, 21.797], [7.664, 0.492, 18.117], [7.101, 5.354, 19.597], [4.489, 7.045, 17.675], [8.613, 1.972, 17.067], [7.494, 3.4, 18.119], [7.073, 3.519, 22.904], [11.064, -0.178, 19.213], [9.67, 8.775, 21.816], [3.302, 7.023, 21.52], [5.826, 3.704, 19.192], [4.999, 1.782, 19.488], [9.835, 5.292, 19.679], [3.757, 1.819, 17.21], [3.518, 7.107, 12.403], [8.069, 4.248, 14.125], [10.318, 1.484, 16.081], [4.892, -0.212, 17.471], [5.01, 0.598, 14.192], [0.742, 6.631, 15.676], [10.624, 8.727, 15.16], [2.997, 1.442, 13.593], [4.65, 8.807, 19.645], [9.832, 6.903, 17.562], [10.015, 4.926, 15.117], [3.883, 0.595, 11.657], [4.033, 3.262, 14.409], [9.007, 4.181, 12.213], [5.906, 1.19, 12.336], [5.339, 9.338, 15.218], [4.415, 4.808, 12.316], [10.146, 9.008, 12.566], [0.908, 3.375, 15.841]]}, "notes_on_the_results": {"known_limit": "Where our DFT code holds a lanthanide's 4f shell in the core, it uses pslibrary's PAW files with an added f projector. That projector was set by agreement with VASP, so a repeat in VASP isn't wholly independent. "}, "run_times": ["melt and quench of 2 cells with the learned potential PET-MAD, 64 runs (164 atoms): 1,991 to 6,834 s each on 4 vCPUs (AMD EPYC, Intel Xeon).", "r²SCAN relaxation in our DFT code, 128 runs (164 atoms): 151 to 884 s each on 16 vCPUs (AMD EPYC, Intel Xeon).", "HSE06 single point in our DFT code, 4 runs (164 atoms): 485 to 964 s each on 16 vCPUs (AMD EPYC, Intel Xeon)."]}